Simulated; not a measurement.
{"film": "amorphous In–Ga–Zn oxide (In:Ga:Zn = 2:3:1)", "defect": "one added F", "series": "Added F atoms in amorphous In–Ga–Zn oxide (In:Ga:Zn = 2:3:1), from site to site", "method": "Plane-wave PAW DFT in our DFT code, at the one k-point (¼, ¼, ¼) and at the film's own fixed lattice. r²SCAN found the structures, with the middle of a smooth cutoff at 330 eV in the searches and then at 540 eV. HSE06, DD-PBE0 and HISS are single points at those structures, at 510 eV. DD-PBE0 has 1/ε∞ = 0.282 of exact exchange, by the film's calculated ε∞, and HISS is a double range-separated hybrid. An even number of electrons was relaxed without spin, and then tested for a lower magnetic state in r²SCAN, but not in the hybrids. \"HSE06, relaxed\" is no single point, but has each structure converged again in HSE06. At each charge DFT relaxed starting structures about the site. Where a first round of those gave a form of the wanted sort, with an even number of electrons, a learned potential proposed more. The lowest form of that sort was taken, which needn't be the lowest in the cell. Where hops were searched, it then settled, step by step, into any lower minimum that it reaches with its charge kept, either over less than 0.2 eV or, if that minimum is no hop away, by a way no higher than its lowest hop. The film wasn't annealed about it. Only the ion F⁻ was searched, between the film's atoms or in the place of an O that it pushes out. The first starts lay within about 3.5 Å of the chosen O, and were followed wherever they relaxed to. A formation energy has the Fermi level at the same method's conduction edge, counts F from ½F₂ at rest, and has Kumagai and Oba's correction for a charge's images. The edges are from a 2×2×2 mesh through Γ. Electrons that spread over more than a quarter of the atoms are the band's, and give no value. Atoms' charges and spins, lengths and harmonic wavenumbers are r²SCAN's, the last with all but the defect's own atoms held. A free energy adds the ideal gases, those atoms' modes and an O₂'s spin states, less the chosen O's three modes for each O of the film that those atoms include or replace, and no other change in the film's vibrations or edges. To see whether the glass itself had relaxed, each of r²SCAN's forms was undone and relaxed, which can miss a gain. A form one hop away wasn't, and may include one. It's the end of a hop that was recorded, and others may end lower. In, Ga and Zn count as bonded to O, F or N within 2.65, 2.35 and 2.5 Å, and to Cl within 0.35 more. Two anions are bonded within 2.1 Å, or 2.3 with Cl. A metal's count of O leaves out an added O₂. Its bond to O is broken or made if it passes that length by 0.15 Å on both sides. Coordinates are in Å from the middle of the defect's anions, or from the O that has most of a lone hole, as are a form's distances to the chosen site and to other forms. The film's change leaves out any atom that is added or taken out, with its bonds.", "film's_making": "The film is modelled by 8 cubic, periodic and stoichiometric cells of 174 atoms, with no surface and no hydrogen of their own. A learned potential cooled each from a melt, at 10 K/ps from 1,900 to 700 K, at no pressure. r²SCAN relaxed the cells to zero pressure, though a cube keeps a shear stress of about 1 GPa, and aged them: it put a vacancy (neutral, and +2) or a proton at each O, or a hydride beside each metal atom, relaxed, undid that and relaxed again, and kept any form that was over 0.04 eV lower with no O–O or metal–metal bond. A wider search can still find lower ones. A sputtered or ALD film isn't made so, and its structure may differ.", "known_errors": "At 30 sites of ten such defects in three compositions, r²SCAN's search was repeated with up to twice the starts and other random shakes. Of their 55 forms, 51 kept their energy within 0.05 eV. The other four differed by 0.3 to 0.5 eV (20 to 35% of r²SCAN's mean gap), two each way, so a search can miss a lower form. In cells four times as large, relaxed again in r²SCAN at the lower cutoff and with no new search, 55 formation energies moved by 0.13 eV, and 39 levels by 0.12 (root mean squares; both about 9% of that gap). Those of charged added O, of two holes and of two trapped electrons moved by up to 0.5. At the same structures, 16 r²SCAN levels differed in VASP by 0.04 eV, and 47 formation energies by 0.08 (root mean squares; 3 and 6% of that gap).", "lab_check": "No energy or level of this defect in an amorphous film was compared with a measurement, so those and their trends with composition are unchecked. In crystals, the enthalpies of making ZnF₂ and GaF₃ from their metals' oxides and F₂, with O₂ given off, were compared with measured ones, at 298 K and with r²SCAN's harmonic modes. HSE06's were 2.5% off (0.05 eV for each F; a root mean square), within our bar of 0.2 eV, r²SCAN's and DD-PBE0's 3%, and HISS's 6%. HSE06's gap of amorphous InGaZnO₄ is 21% under measured ones, and DD-PBE0's and HISS's are 8 to 9% over.", "cell": {"atoms": "In24 Ga36 Zn12 O102", "side_Å": 13.13, "film's_density_g/cm³": 5.81}, "site": "cell 6, site 103, an O that was chosen at random, apart from its cell's others", "cell's_gap_eV": {"r²SCAN": 1.62, "HSE06": 2.73, "DD-PBE0": 3.75, "HISS": 3.71, "HSE06, relaxed": 2.79}, "calculated_static_permittivity_in_the_correction": 12.9, "charges": [{"charge": "−1", "starting_structures": "54", "it_is": "a fluoride ion", "its_anions": [{"atom": "F", "its_metals_(and_how_many_O_each_has)": "Ga at 2.06 Å (4 O), In at 2.16 Å (5 O), Ga at 2.27 Å (4 O)", "Bader_charge_e": -0.81}], "from_the_chosen_site_Å": 3.27, "film's_change": {"furthest_move": "O by 2.27 Å", "move_over_0.5_Å": "2 O", "bonds_broken": "1 In–O and 1 Ga–O", "bonds_made": "2 In–O, 2 Ga–O and 1 Zn–O"}, "atoms_within_3.5_Å_xyz": "F 0.00 0.00 0.00; Ga -0.11 -1.19 1.68; In 1.21 1.43 -1.09; Ga -1.89 0.55 -1.13; O -0.44 0.43 2.49; O 0.32 -2.52 0.48; O -0.56 1.34 -2.17; O -2.38 -1.07 -0.46; O 0.25 2.69 0.85; Ga -1.30 1.87 1.73; O -2.38 1.62 0.32; O 2.30 -0.35 -1.86; O 2.55 1.48 0.54; In -1.13 -2.73 -1.07; O -0.46 -1.62 -2.72", "its_own_atoms'_wavenumbers_cm⁻¹": [402, 257, 229], "formation_energy_eV": {"r²SCAN": -3.47, "HSE06": -3.36, "DD-PBE0": -3.83, "HISS": -3.93, "HSE06, relaxed": -3.39}, "of_which_the_images'_correction_in_r²SCAN_eV": 0.08, "to_add_for_a_free_energy_eV": {"against": "1 bar of F₂", "100 °C": 0.33}}], "note_on_the_runs": "A run of rough relaxations has up to four, with the time of all and the steps of the longest.", "run_times": ["rough r²SCAN relaxations of a search, in our DFT code, 17 runs (174 to 175 atoms): 62 to 1,182 s each on 4 vCPUs (AMD EPYC, Intel Xeon).", "relaxations with a learned potential, and not DFT (175 atoms): 7 s on one shared H100.", "r²SCAN relaxation and single point, in our DFT code, 3 runs (174 to 175 atoms): 164 to 657 s each on 8 vCPUs (AMD EPYC, Intel Xeon).", "single points in HSE06, DD-PBE0, HISS, with the search for lower states, in our DFT code, 2 runs (174 to 175 atoms): 59 s each on one H100.", "HSE06 relaxation and single point, in our DFT code, 2 runs (174 to 175 atoms): 26 to 30 s each on one H100.", "r²SCAN force constants by finite differences, in our DFT code, 2 runs (174 to 175 atoms): 333 to 631 s each on 8 vCPUs (Intel Xeon).", "the molecule F₂ in each method, with its modes, in our DFT code (2 atoms): 118 s on 8 vCPUs (AMD EPYC).", "single points in r²SCAN, HSE06, DD-PBE0, HISS, with the search for lower states, in our DFT code (174 atoms): 141 s on one H100.", "single points in HSE06, with the search for lower states, in our DFT code (174 atoms): 43 s on one H100."]}